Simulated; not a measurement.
{"formula": "YRhZn", "space_group": "P-62m", "property": "Bader charges", "method": {"name": "r²SCAN, with Bader's analysis of the density", "program": "our DFT code", "known_error": "In our tests on over 100 crystals, our DFT code's and VASP's mean charges of an element differed by 0.01 e in the median, and by about 0.3 e at most, in perchlorates, where our DFT code's match a calculation with all the electrons."}, "notes": ["Sites are numbered by element in the order of the structure's list, and are given only where an element's atoms differ by 0.05 e or more.", "A Bader charge is not an oxidation state: in a salt it's usually smaller, and in an alloy it also counts how the atoms share the space.", "Our own script averages the atoms' charges, and gives any maximum of the density on a bond between two like atoms of a non-metal or metalloid to those atoms.", "Electrons between the atoms, as in an electride, count as an atom's unless the density has a maximum there."], "caution": "The crystal's structure or ground state is in some doubt; see the notes after the results.", "values": {"mean_charges_e": {"Y": 1.65, "Rh": -1.53, "Zn": -0.12}, "charges_of_unlike_sites_e": {"Rh1": -1.28, "Rh2": -1.65}, "mean_basin_volumes_Å3": {"Y": 15.1, "Rh": 24.5, "Zn": 16.6}}, "structure": {"cell": {"a": 7.076, "c": 3.888}, "sites": [["Y", "3f", 0.4079, 0, 0], ["Rh", "1a", 0, 0, 0], ["Rh", "2d", "1/3", "2/3", 0.5], ["Zn", "3g", 0.7554, 0, 0.5]], "relaxed_in": "r²SCAN", "starting_structure": "a calculated one from the Open Quantum Materials Database"}, "ground_state": {"method": "r²SCAN", "program": "our DFT code", "energy_above_hull_meV_per_atom": 16, "magnetic_order": "none"}, "notes_on_the_results": {"notes": ["The remaining notes are on the crystal's structure and ground state.", "The crystal lies 16 meV per atom above another structure of this formula, one from the Materials Project in space group Pnma."]}, "run_times": {"this_property": ["Our DFT code, r²SCAN single point with Bader charges (9 atoms, 637 k-points): 61 s on 4 vCPUs (Intel Xeon)."]}}